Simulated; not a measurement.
{"formula": "Mn2Pt9Bi", "space_group": "P4/mmm", "property": "magnetic ground state among collinear orders", "method": {"name": "r²SCAN", "program": "dft", "known_error": "On metals of V to Ni other than oxides and halides in our tests, it told rightly whether a magnet has a net moment or is an antiferromagnet in 82 of 96, made strong magnets' net moments 14% too large on average, and gave moments to 13 of 22 that have no magnetic order. Its competing phases and elements may have used any of our builds. Put on one zero, their energies agreed within 0.13 meV per atom in nine of ten, but about one magnetic run in fifty ended in another state."}, "notes": ["The moments are spins alone, and a site's is that within a sphere whose radius is about 0.4 of its atom's shortest bond.", "A label such as Pt1 counts that element's sites, in the structure's order.", "The values with spin–orbit coupling rest on a further run, with no atom moved and the spins started along c. All the others leave it out.", "The polarisation is averaged over about 0.1 eV.", "Moments that are too large can reverse the polarisation's sign, as they do in iron.", "In our tests r²SCAN made most magnetic metals' net moments too large, a few by over half. A weak moment can be several times too large, and even a large one may not be real."], "caution": "Some of these results are doubtful; see the notes after them.", "values": {"magnetic_order": "ferromagnetic", "kind_of_order_is_decided_in_this_method": false, "net_moment_μB_per_formula_unit": 10.07, "magnetisation_T": 0.62, "site_moments_μB": {"Mn": 4.15, "Pt1": 0.1, "Pt2": 0.29, "Pt3": 0.24, "Pt4": 0.16}, "spin_polarisation_at_fermi_level_percent": 15, "with_spin_orbit": {"sizes_of_spin_moments_μB": {"Mn": 4.14, "Pt": {"from": 0.09, "to": 0.22}}, "net_spin_moment_μB_per_formula_unit": 9.67}, "without_it_on_the_same_k_points": {"sizes_of_spin_moments_μB": {"Mn": 4.16, "Pt": {"from": 0.1, "to": 0.25}}, "net_spin_moment_μB_per_formula_unit": 9.91}, "list_of_orders": [{"order": "spins opposed in none of the Mn–Mn pairs at 3.82 Å, none at 3.97 Å and all at 8.29 Å", "energy_meV_per_magnetic_atom": -1.6}, {"order": "parallel spins", "energy_meV_per_magnetic_atom": 0}, {"order": "spins opposed in all of the Mn–Mn pairs at 3.82 Å, half at 3.97 Å and all at 8.29 Å", "energy_meV_per_magnetic_atom": 8.7}, {"order": "spins opposed in all of the Mn–Mn pairs at 3.82 Å, none at 3.97 Å and none at 8.29 Å", "energy_meV_per_magnetic_atom": 13.0}]}, "structure": {"cell": {"a": 3.966, "c": 12.112}, "sites": [["Mn", "2g", 0, 0, 0.3424], ["Pt", "1c", 0.5, 0.5, 0], ["Pt", "2e", 0, 0.5, 0.5], ["Pt", "2h", 0.5, 0.5, 0.3404], ["Pt", "4i", 0, 0.5, 0.1827], ["Bi", "1a", 0, 0, 0]], "relaxed_in": "r²SCAN", "starting_structure": "a calculated one from the Alexandria database"}, "ground_state": {"method": "r²SCAN", "program": "dft", "energy_above_hull_meV_per_atom": 46}, "notes_on_the_results": {"notes": ["By their coarse meshes of k-points, the list's energies can be several meV off.", "The magnetic order is undecided, since the lowest states are too close to rank with confidence. One of them has opposed spins and no net moment, and the values are for another.", "This is the lowest state found from 13 collinear starts. The list's distances and energies, per Mn, are from rougher runs with fewer k-points, on the structure relaxed from parallel spins. With the two compared states relaxed and with the full k-points, the best other state lies 4.0 meV per Mn higher. The list leaves out further states, from +15.5 up."]}}